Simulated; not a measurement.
{"formula": "CsAlP2O7", "space_group": "P2_1/c", "property": "relaxed structure and formation energy", "method": {"name": "r²SCAN", "program": "dft", "known_error": "On oxides and halides in our tests, it missed measured formation enthalpies by 0.07 eV per atom and volumes by 1% on average. Its competing phases and elements may have used any of our builds. Put on one zero, their energies agreed within 0.13 meV per atom in nine of ten, but about one magnetic run in fifty ended in another state."}, "notes": ["A learned potential took the relaxation's first steps, and DFT finished it. No distortion of lower symmetry was looked for, except any that an order of spins or orbitals brings, so the crystal may be unstable against one.", "The hull is built from a list of measured and predicted phases of these elements, in the same method. Most of those were relaxed by a learned potential and then loosely by DFT, which in a few left the potential's cell as it was.", "A label such as P1 counts that element's sites, in the structure's order.", "The formation energy is relative to bcc Cs, fcc Al, black P (measured enthalpies usually start from red P or else from white P, which lies higher) and O₂ molecules.", "Our list of phases has no other structure of this formula, so none was compared.", "The gap in r²SCAN is typically 20 to 30% too narrow, by our tests."], "caution": "Some of these results are doubtful; see the notes after them.", "structure": {"cell": {"a": 7.705, "b": 9.641, "c": 8.3, "beta": 104.89}, "sites": [["Cs", "4e", 0.2469, 0.2477, 0.0022], ["Al", "4e", 0.2495, 0.5995, 0.2505], ["P", "4e", 0.103, 0.6082, 0.8283], ["P", "4e", 0.3999, 0.6099, 0.6726], ["O", "4e", 0.071, 0.0344, 0.753], ["O", "4e", 0.0877, 0.7585, 0.771], ["O", "4e", 0.1645, 0.5905, 0.0138], ["O", "4e", 0.2535, 0.5344, 0.7525], ["O", "4e", 0.3344, 0.5914, 0.4873], ["O", "4e", 0.4241, 0.0378, 0.749], ["O", "4e", 0.4138, 0.7396, 0.2292]], "relaxed_in": "r²SCAN", "before_relaxation": {"source": "a guess, made by putting other elements into another crystal's structure, and relaxing or resizing it with learned potentials", "space_group": "P2_1/c", "cell": {"a": 7.606, "b": 9.733, "c": 8.278, "beta": 105.18}, "sites": [["Cs", "4e", 0.2094, 0.219, 0.0319], ["Al", "4e", 0.243, 0.6003, 0.256], ["P", "4e", 0.1204, 0.5981, 0.8328], ["P", "4e", 0.4166, 0.6209, 0.6773], ["O", "4e", 0.0392, 0.0116, 0.7622], ["O", "4e", 0.0945, 0.7454, 0.7679], ["O", "4e", 0.1605, 0.5866, 0.0201], ["O", "4e", 0.2967, 0.538, 0.7822], ["O", "4e", 0.323, 0.5995, 0.4955], ["O", "4e", 0.3967, 0.0547, 0.7641], ["O", "4e", 0.4254, 0.7297, 0.2337]]}}, "values": {"formation_energy_eV_per_atom": -2.705, "energy_above_hull_meV_per_atom": 0, "cohesive_energy_eV_per_atom": 5.52, "band_gap_eV": 6.24, "gap_is_direct": false, "least_direct_gap_eV": 6.3, "density_g_per_cm3": 3.72, "volume_Å3_per_atom": 13.54, "magnetic_order": "none", "dimensions_of_bonding": 3, "is_polar": false, "nearest_neighbours_Å": {"P–O": 1.5, "Al–O": 1.89, "Cs–O": 2.97}, "neighbours": {"Cs": "14 O (4 at 2.97 to 2.98 and 10 at 3.35 to 3.62 Å) [2 more O at 3.93 to 3.95 Å]", "Al": "6 O (4 at 1.89 and 2 at 1.91 Å) [AlO₆ octahedron, angles 86 to 94°]", "P1 and P2": "4 O at 1.50 to 1.62 Å", "O1, O2, O6 and O7": "1 P at 1.51 to 1.52 Å, 1 Al at 1.89 Å (P–O–Al 136 to 152°) and 2 Cs (1 at 2.97 to 2.98 and 1 at 3.44 to 3.62 Å)", "O3 and O5": "1 P at 1.50 Å, 1 Al at 1.91 Å (P–O–Al 171°) and 2 Cs at 3.35 to 3.54 Å", "O4": "2 P at 1.62 Å (127° apart) and 2 Cs at 3.41 and 3.46 Å"}, "shortest_distances_of_other_pairs_Å": {"Cs–P": 3.58, "Cs–Al": 3.95}, "lowest_mixture_of_other_formulas": [{"formula": "Cs2AlP3O10", "space_group": "P2_1/c", "share_of_atoms": 0.727, "formation_energy_eV_per_atom": -2.632, "structure_is_from": "the Materials Project"}, {"formula": "AlPO4", "space_group": "P3_221", "share_of_atoms": 0.273, "formation_energy_eV_per_atom": -2.86, "structure_is_from": "the Materials Project"}], "energy_above_that_mixture_meV_per_atom": -11}, "notes_on_the_results": {"notes": ["The crystal's relaxation moved far from the starting structure.", "Through its 6 O, Al shares corners with 6 P. Through its 4 O, each P shares corners with 3 Al and 1 P (P–O–P 127°). That count leaves out Cs.", "No moments survive from a start with parallel spins.", "The band gap is indirect, from a point near k = (0.09, 0, 0.46) to Γ. The least direct gap lies at Γ. Here k is in the reciprocal axes of the conventional cell."]}, "run_times": {"relaxation_and_ground_state": ["The learned potential PET-MAD, first guess at the structure, which DFT may not use (44 atoms): 13 s on 4 vCPUs (Intel Xeon).", "r²SCAN single point (44 atoms, 16 k-points, spin-polarised): 13 s on 16 vCPUs (Intel Xeon).", "r²SCAN relaxation, 3 runs (44 atoms): from 9 s (16 k-points, 2 steps) to 40 s (72 k-points, 2 steps) on 16 vCPUs (Intel Xeon), summing to 73 s.", "r²SCAN single point with band energies, 3 runs (44 atoms, 16 k-points): from 19 s (bands at 25 k-points) to 76 s (bands at 69 k-points) on 16 vCPUs, summing to 2.1 min.", "Together these used 57 vCPU-minutes."]}}